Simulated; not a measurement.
{"formula": "Al2CS", "space_group": "I-42d", "property": "point defect", "of": {"defect": "interstitial H"}, "method": {"name": "DD-RSH-CAM supercell at one k-point, with the atoms held where r²SCAN left them after a search in PBEsol, and corrected for its size", "program": "VASP 6.6.1, with our DFT code for the band gap and the permittivities, and pydefect 0.10.1 for the correction", "known_error": "Hydrogen's levels were 0.13 eV from measured ones on average in eight semiconductors."}, "notes": ["Charges from +1 to −1 were calculated, in a supercell of 64 atoms whose images lie 10.0 Å apart. There, at one mean-value k-point, away from Γ, VASP relaxed eleven defect structures with PBEsol, and then, with r²SCAN, the best at each charge that the defect held. A relaxation stops, often at its first step in the second functional, once it is predicted to gain under 4 meV more in the first or 8 meV in the second, and that gain is counted. One that runs out of steps may have up to 50 meV left. The size correction (after Kumagai and Oba) uses a static permittivity of 8.9 to 10.4 by axis.", "Only its likeliest places were calculated, so a lower one may have been missed. Only the nearest neighbours are listed, so longer bonds may be left out.", "The remaining notes are on the crystal's structure and ground state.", "The gap in r²SCAN is typically 20 to 30% too narrow, by our tests."], "values": {"host_band_gap_eV": 2.91, "stable_charges": [1, -1], "transition_levels": [{"charges": "+1/-1", "above_valence_band_eV": 2.31, "below_conduction_band_eV": 0.6}]}, "structure": {"cell": {"a": 5.015, "c": 9.68}, "sites": [["Al", "8d", 0.1762, 0.25, 0.125], ["C", "4a", 0, 0, 0], ["S", "4b", 0, 0, 0.5]], "relaxed_in": "r²SCAN", "starting_structure": "a calculated one from the Open Quantum Materials Database"}, "ground_state": {"method": "r²SCAN", "program": "our DFT code", "energy_above_hull_meV_per_atom": 0, "magnetic_order": "none"}, "notes_on_the_results": {"notes": ["VASP then ran DD-RSH-CAM on three of the defect's structures and on the perfect cell, with the atoms held. Those are the states that were stable in r²SCAN or might become so, and the hybrid hasn't tested any other charge. The valence-band top is the perfect cell's highest level, moved by r²SCAN's step from its k-point to the true top, and the gap of 2.9 eV is DD-RSH-CAM's by our DFT code. DD-RSH-CAM's share of exact exchange falls from 100% at short range to 17% at long range, which is the inverse of the crystal's electronic permittivity, and is half way between at 0.4 Å.", "As the Fermi level rises through the gap, the defect's charge goes from +1 to −1. (+1/−1) lies 2.31 eV above the valence-band top and 0.60 eV below the conduction-band bottom. It takes more than one electron at once (negative U), and there the charge 0 lies 0.55 eV higher by a hydrogen-like estimate.", "Counting from the valence-band top, the study from r²SCAN's energies, in HSE06's gap of 2.5 eV, has (+1/−1) at 2.10 eV. That puts (+1/−1) 0.42 eV below HSE06's conduction-band bottom.", "At a charge of +1, it has 1 C at 1.11 Å. At a charge of −1, it has 2 Al at 1.72 Å."]}, "run_times": {"this_property": ["Our DFT code, r²SCAN DFPT permittivity and Born charges with their ground state (8 atoms, 128 k-points, further k-points of its own for the field's response): 10 s on 4 vCPUs (Intel Xeon 6975P-C).", "Our DFT code, RPA@r²SCAN dielectric matrix at one q-point with its ground state (8 atoms, 9 k-points, 1,092 empty bands, 150 eV screening cutoff): 9 s on 16 vCPUs (AMD EPYC).", "Our DFT code, DD-RSH-CAM single point (8 atoms, 75 k-points): 6 s on 16 vCPUs (AMD EPYC).", "Our DFT code, DD-RSH-CAM's screened stand-in single point with band energies (8 atoms, 75 k-points, bands at 2 k-points): 21 s on 16 vCPUs (Intel Xeon).", "Our DFT code, r²SCAN single point (8 atoms, 75 k-points): 3 s on 4 vCPUs (AMD EPYC 9R45).", "Our DFT code, HSE06 single point with band energies (8 atoms, 75 k-points, bands at 2 k-points): 16 s on 16 vCPUs (Intel Xeon).", "Our DFT code, r²SCAN single point with band energies (8 atoms, 147 k-points, bands at 4 k-points): 3 s on 4 vCPUs (AMD EPYC 9R45).", "Our DFT code, r²SCAN DFPT Γ-point phonons, permittivity and Born charges with their ground state (8 atoms, 128 k-points, further k-points of its own for the field's response): 12 s on 16 vCPUs (Intel Xeon).", "pydefect, finite-size charge corrections, 13 runs: 2 to 3 s each on 4 vCPUs, summing to 33 s.", "Its runs, timed or not, include those on the perfect crystal, and the semilocal search for the defect's structures."]}}